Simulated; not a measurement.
{"formula": "La2Ir4Ga3Sn", "space_group": "P-4m2", "property": "Mössbauer parameters", "of": {"nucleus": "193Ir"}, "method": {"name": "r²SCAN", "program": "dft", "known_error": "These runs use's own PAW data, which differ from the ground state's."}, "notes": ["Spin–orbit coupling is left out, which can move the gradients at and beside Ir and Sn. In our tests it moved some heavy elements' by next to nothing, and Bi's in Bi₂Se₃ by over half."], "structure": {"cell": {"a": 4.365, "c": 10.327}, "sites": [["La", "2g", 0, 0.5, 0.2335], ["Ir", "1a", 0, 0, 0], ["Ir", "1b", 0.5, 0.5, 0], ["Ir", "2g", 0, 0.5, 0.6387], ["Ga", "1c", 0.5, 0.5, 0.5], ["Ga", "2g", 0, 0.5, 0.8798], ["Sn", "1d", 0, 0, 0.5]], "relaxed_in": "r²SCAN", "starting_structure": "a calculated one from the Alexandria database"}, "values": {"sites": {"Ir1": {"isomer_shift_mm_per_s": 0.0, "quadrupole_splitting_mm_per_s": 4.38, "Vzz_1e21_V_per_m2": 28.4, "asymmetry": 0, "Vzz_axis": "along c"}, "Ir2": {"isomer_shift_mm_per_s": -0.01, "quadrupole_splitting_mm_per_s": 4.38, "Vzz_1e21_V_per_m2": 28.4, "asymmetry": 0, "Vzz_axis": "along c"}, "Ir3": {"isomer_shift_mm_per_s": 0.82, "quadrupole_splitting_mm_per_s": -2.2, "Vzz_1e21_V_per_m2": -13.1, "asymmetry": 0.74, "Vzz_axis": "along c (towards a neighbouring Ga)"}}, "mean_isomer_shift_mm_per_s": 0.41}, "ground_state": {"method": "r²SCAN", "program": "dft", "energy_above_hull_meV_per_atom": 14, "magnetic_order": "none"}, "notes_on_the_results": {"notes": ["The parameters are for atoms at rest. Velocities are for the γ ray of 73 keV. The splitting has the sign of eQVzz, for the ground level's tabulated quadrupole moment Q of +751 mb (Stone, IAEA, INDC(NDS)-0833, 2021). A site's number counts its element's sites in the structure's order.", "By Löwdin's projections in the DFT code, Ir1's d orbitals hold 8.10 electrons, and dxy + dx²−y² − (dxz + dyz)/2 − dz² is −0.20, with z along the axis of Vzz; Ir2's d orbitals hold 8.10 electrons, and dxy + dx²−y² − (dxz + dyz)/2 − dz² is −0.20, with z along the axis of Vzz; Ir3's d orbitals hold 8.21 electrons, and dxy + dx²−y² − (dxz + dyz)/2 − dz² is +0.02, with z along the axis of Vzz. These counts move charge from anions to cations, so they compare only between sites with like neighbours, and to about 0.03 electron. A positive imbalance makes Vzz more positive, but uneven p orbitals, which aren't counted, often outweigh it.", "The isomer shift is against Ir metal, from the density at the nucleus by a straight line that is fitted to the measured shifts of 7 sites. So few sites make the known error itself unsure, and five of them are complex ions, which we calculated in salts of our own choice."]}, "run_times": {"this_property": ["r²SCAN single point with electric field gradients (10 atoms, 1,960 k-points): 97 s on 4 vCPUs (Intel Xeon).", "r²SCAN single point with electric field gradients on a coarser k-mesh as a check (10 atoms, 968 k-points): 33 s on 4 vCPUs (Intel Xeon).", "r²SCAN single point (10 atoms, 432 k-points): 40 s on 4 vCPUs (AMD EPYC).", "Together these used 11 vCPU-minutes."]}}